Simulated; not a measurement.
{"material": "amorphous SiO₂/largely crystalline HfO₂ with an oxide layer of Th", "family": "dipole layers between amorphous silica and largely crystalline hafnia", "design": {"dopant": "Th", "codopant": null, "share": 50}, "added_cations_1e14_per_cm2": {"Th": 7.26}, "method": "Learned potentials made this structure. NEP89 quenched the two films, and PET-MAD relaxed them, and then, with every mass set to 25 u, melted the middle of the stack at 5000 K, held it at 3200 K for 4.5 ps, cooled it to 1400 K in 9 ps and then to 100 K, and relaxed it. r²SCAN at 500 eV (PAW, Γ point, dipole correction) then relaxed it for up to 12 steps, towards 0.12 eV/Å. Atoms tagged 0 stayed where the potentials put them, and those tagged 2 moved as one body. The undoped stacks' and crystalline oxides' values were calculated beforehand in the DFT code, with the same PAW files. A threshold shift is the vacuum step of a blank, which is the same stack with a layer of HfO₂, less this stack's.", "check_against_measurements": "This method missed its check: for six elements, differences between mean shifts were 0.32 V off, where 0.25 was allowed and predicting no change gives 0.44. That supports a large change's direction, and not its size. The other quantities are unchecked. No measured shift was compared for Th.", "limits": "There is no silicon channel, gate metal or fixed charge, and the layer was put at the interface by hand. The potentials have no explicit long-range electrostatics. PET-MAD's energies favour large dipoles more than r²SCAN's do, so it probably exaggerates differences between layers. The slab's free faces can set its gap. The melt's height is fixed by an assumed volume for each oxide, which the added thickness mostly repeats.", "note": "This is one small glass. Its step scatters from glass to glass by 0.6 to 1.2 V, depending on the layer, so only the mean of many is a prediction. A state's shares are as the DFT code divides it among the atoms, and another division would give other shares.", "zero_of_the_shifts": "The blank only adds HfO₂ to HfO₂, which should shift nothing, yet its vacuum step lies 0.26 ± 0.05 V from that of the stack with no layer, for an unknown cause. So the zero of these shifts is unsure by about that much, and those from the blank were mostly more negative than the measured ones.", "threshold_shift_of_all_cells_V": {"mean": -0.469, "standard_error": 0.066, "cells": 127, "mean_from_the_stack_with_no_layer": -0.197}, "r2SCAN": {"vacuum_step_hafnia_less_silica_eV": -2.041, "slab_gap_eV": 3.982, "highest_filled_state_shares": {"O": 0.94, "Si": 0.02, "Hf": 0.0, "Th": 0.03}, "lowest_empty_state_shares": {"O": 0.39, "Si": 0.0, "Hf": 0.6, "Th": 0.0}, "threshold_shift_V": 0.627, "largest_force_left_eV_per_angstrom": 0.026, "dopants": {"Th": {"effective_coordination_number": 5.48, "oxygen_bond_angstrom": 2.323, "share_of_its_oxygens_on_Si": 0.56, "share_of_its_oxygens_on_Hf": 0.41}}, "Si_O_Si_bridges": 38, "oxygens_on_one_Si": 20, "O_O_bonds": 0}, "structure_from_the_learned_potentials": {"cell_angstrom": [10.5, 10.5, 30.0], "elements": "O O O O O Si Si O Si Si Si O Si Si O O O Si O Si Si O O Si Si Si O O O O O Si O O O O O O O O Si O O O Si O O O O O O O O Si O O O Si Si O Si Si Si O Si O Si O O O O O Hf O O O Hf O Hf O O O O O O O Hf O O O Hf Hf O O O O Hf O O O O O O Hf Hf O Hf O Hf O O Hf O O Hf Hf O O Hf O Hf O Hf O Hf O Hf O O Hf O Hf O O Hf O O O O O O O Hf Hf O Th O O O O Th O O Th O O O O O O Th O O O Th Th Th Th", "tags": "101011000000111100101101001100010011001110100001010111001011010010110110211222221212112212212221212111111112222111222112211211122212121221211211111111111111111111111111", "positions_angstrom": [[10.027, 7.626, 11.093], [6.463, 9.793, 5.405], [5.183, 2.873, 13.673], [7.145, 3.904, 5.786], [10.018, 10.359, 13.638], [9.263, 0.776, 9.103], [5.062, 9.721, 6.243], [4.737, 3.018, 6.329], [2.286, 0.317, 6.323], [1.471, 7.931, 7.592], [6.609, 5.971, 8.678], [3.157, 4.156, 8.059], [3.928, 8.242, 13.139], [2.549, 5.709, 12.042], [1.217, 8.179, 9.165], [3.132, 7.219, 12.201], [5.326, 6.929, 8.304], [5.747, 4.28, 6.521], [2.984, 9.33, 13.882], [3.699, 2.698, 7.519], [0.35, 8.797, 10.392], [7.401, 0.023, 12.384], [3.79, 0.089, 5.687], [8.645, 0.726, 13.254], [8.681, 3.822, 6.354], [6.807, 9.943, 8.673], [9.767, 9.99, 9.922], [5.018, 9.208, 12.301], [4.597, 8.189, 6.134], [6.177, 4.528, 8.072], [0.676, 4.201, 8.698], [4.042, 2.238, 10.321], [8.748, 3.639, 7.974], [8.982, 10.395, 5.466], [2.338, 5.449, 10.426], [6.857, 5.992, 10.228], [1.889, 9.407, 7.035], [8.011, 6.479, 7.958], [9.927, 2.107, 9.798], [7.644, 0.822, 9.028], [2.147, 4.265, 9.345], [4.516, 2.015, 8.738], [4.776, 8.282, 16.794], [9.978, 0.842, 7.682], [9.97, 1.032, 6.066], [5.452, 10.163, 7.782], [8.366, 7.775, 5.643], [2.466, 2.877, 10.212], [2.732, 6.909, 7.34], [1.318, 9.701, 11.321], [0.962, 0.732, 5.459], [1.611, 9.279, 20.433], [5.759, 9.891, 14.872], [3.843, 1.306, 17.396], [9.45, 2.54, 5.707], [2.49, 1.681, 7.196], [6.399, 4.916, 12.782], [7.912, 9.303, 5.984], [6.616, 9.213, 11.773], [6.543, 9.265, 10.121], [9.066, 6.73, 6.698], [5.127, 3.958, 12.457], [4.341, 6.862, 6.994], [4.889, 5.607, 6.089], [5.616, 8.398, 15.405], [9.337, 5.275, 6.016], [9.74, 3.664, 9.248], [7.304, 7.907, 12.344], [0.046, 7.358, 7.028], [3.709, 4.73, 12.612], [9.323, 4.508, 10.508], [7.828, 9.237, 7.618], [9.484, 9.374, 23.055], [1.728, 6.74, 19.051], [3.764, 5.885, 21.036], [0.096, 0.624, 22.775], [6.815, 7.624, 24.146], [5.664, 2.374, 24.585], [4.224, 2.372, 23.065], [2.856, 9.366, 24.528], [9.322, 9.451, 20.919], [0.412, 5.875, 24.591], [9.494, 6.354, 16.849], [5.664, 5.878, 24.585], [6.684, 4.831, 19.537], [9.203, 2.303, 21.013], [6.816, 4.125, 24.151], [2.854, 5.869, 24.539], [5.292, 2.023, 17.235], [0.097, 4.122, 22.778], [9.481, 2.374, 23.058], [10.467, 5.788, 18.63], [2.818, 0.623, 22.58], [5.344, 4.122, 22.769], [2.855, 2.365, 24.544], [1.253, 4.149, 19.805], [9.482, 5.874, 23.054], [9.484, 3.951, 18.714], [0.412, 2.372, 24.595], [4.089, 9.372, 20.923], [6.92, 9.796, 17.444], [10.48, 1.77, 16.649], [9.125, 0.509, 18.79], [2.883, 7.674, 20.487], [8.338, 8.109, 17.1], [7.018, 7.51, 15.637], [0.237, 9.769, 19.043], [5.345, 7.62, 22.76], [4.227, 5.87, 23.064], [2.822, 7.61, 22.579], [8.103, 2.378, 24.523], [8.189, 7.843, 20.384], [9.651, 7.92, 18.874], [2.713, 2.328, 17.941], [1.564, 7.62, 24.164], [1.562, 4.119, 24.171], [8.072, 4.124, 22.566], [9.183, 5.927, 20.636], [5.53, 9.081, 18.736], [8.072, 0.628, 22.566], [6.812, 0.625, 24.148], [7.107, 2.265, 19.405], [5.869, 3.855, 18.027], [8.103, 9.375, 24.516], [3.095, 4.128, 20.377], [1.355, 9.569, 17.468], [7.996, 0.746, 20.415], [2.819, 4.112, 22.587], [0.413, 9.372, 24.592], [4.229, 9.371, 23.057], [9.343, 9.629, 16.377], [1.564, 0.62, 24.166], [6.798, 9.537, 20.308], [0.1, 7.625, 22.77], [8.253, 3.984, 20.308], [5.664, 9.374, 24.578], [8.104, 5.878, 24.518], [1.136, 1.13, 19.593], [8.074, 7.622, 22.563], [7.086, 7.568, 18.718], [4.239, 7.568, 19.053], [5.342, 0.624, 22.763], [2.898, 0.508, 20.42], [0.772, 2.741, 18.258], [3.725, 1.119, 11.437], [6.88, 5.142, 14.99], [1.957, 1.4, 13.796], [4.02, 4.533, 18.659], [3.819, 2.297, 20.877], [4.819, 7.439, 14.295], [0.946, 1.254, 11.872], [1.235, 5.432, 12.947], [5.261, 5.231, 16.556], [1.012, 10.395, 15.448], [3.338, 0.69, 15.997], [8.895, 5.525, 14.121], [5.108, 3.295, 10.965], [9.367, 1.882, 12.384], [7.384, 3.631, 16.591], [4.063, 0.189, 18.644], [0.43, 5.353, 15.067], [1.081, 4.638, 17.224], [7.987, 1.291, 14.627], [1.88, 6.791, 15.639], [3.37, 6.393, 17.254], [4.313, 0.797, 13.791], [8.488, 6.137, 11.717], [8.016, 1.219, 16.783]]}, "structure_after_r2SCAN": {"cell_angstrom": [10.5, 10.5, 30.0], "elements": "O O O O O Si Si O Si Si Si O Si Si O O O Si O Si Si O O Si Si Si O O O O O Si O O O O O O O O Si O O O Si O O O O O O O O Si O O O Si Si O Si Si Si O Si O Si O O O O O Hf O O O Hf O Hf O O O O O O O Hf O O O Hf Hf O O O O Hf O O O O O O Hf Hf O Hf O Hf O O Hf O O Hf Hf O O Hf O Hf O Hf O Hf O Hf O O Hf O Hf O O Hf O O O O O O O Hf Hf O Th O O O O Th O O Th O O O O O O Th O O O Th Th Th Th", "tags": "101011000000111100101101001100010011001110100001010111001011010010110110211222221212112212212221212111111112222111222112211211122212121221211211111111111111111111111111", "positions_angstrom": [[10.046, 7.685, 11.108], [6.463, 9.793, 5.405], [5.227, 2.936, 13.639], [7.145, 3.904, 5.786], [9.995, 10.337, 13.455], [9.275, 0.799, 9.107], [5.062, 9.721, 6.243], [4.737, 3.018, 6.329], [2.286, 0.317, 6.323], [1.471, 7.931, 7.592], [6.609, 5.971, 8.678], [3.157, 4.156, 8.059], [3.927, 8.243, 13.05], [2.567, 5.729, 11.964], [1.223, 8.185, 9.161], [3.11, 7.248, 12.104], [5.326, 6.929, 8.304], [5.747, 4.28, 6.521], [3.0, 9.305, 13.843], [3.699, 2.698, 7.519], [0.416, 8.812, 10.412], [7.375, 0.085, 12.278], [3.79, 0.089, 5.687], [8.647, 0.753, 13.131], [8.681, 3.822, 6.354], [6.807, 9.943, 8.673], [9.885, 10.09, 9.986], [4.999, 9.225, 12.222], [4.597, 8.189, 6.134], [6.177, 4.528, 8.072], [0.676, 4.201, 8.698], [4.06, 2.258, 10.304], [8.748, 3.639, 7.974], [8.982, 10.395, 5.466], [2.372, 5.473, 10.359], [6.837, 6.016, 10.229], [1.889, 9.407, 7.035], [8.011, 6.479, 7.958], [9.926, 2.141, 9.778], [7.658, 0.809, 9.05], [2.148, 4.264, 9.325], [4.516, 2.015, 8.738], [4.85, 8.195, 16.641], [9.978, 0.842, 7.682], [9.97, 1.032, 6.066], [5.452, 10.163, 7.782], [8.366, 7.775, 5.643], [2.477, 2.886, 10.211], [2.732, 6.909, 7.34], [1.437, 9.667, 11.323], [0.962, 0.732, 5.459], [1.654, 9.182, 20.264], [5.808, 9.844, 14.755], [3.877, 1.221, 17.272], [9.45, 2.54, 5.707], [2.49, 1.681, 7.196], [6.425, 4.952, 12.688], [7.912, 9.303, 5.984], [6.609, 9.23, 11.739], [6.55, 9.234, 10.096], [9.066, 6.73, 6.698], [5.145, 3.998, 12.399], [4.341, 6.862, 6.994], [4.889, 5.607, 6.089], [5.686, 8.331, 15.244], [9.337, 5.275, 6.016], [9.734, 3.692, 9.242], [7.305, 7.96, 12.369], [0.046, 7.358, 7.028], [3.731, 4.772, 12.568], [9.315, 4.549, 10.485], [7.828, 9.237, 7.618], [9.5, 9.267, 22.878], [1.756, 6.655, 18.88], [3.782, 5.775, 20.867], [0.113, 0.517, 22.598], [6.831, 7.517, 23.969], [5.68, 2.267, 24.408], [4.24, 2.265, 22.888], [2.872, 9.259, 24.351], [9.353, 9.356, 20.756], [0.428, 5.768, 24.414], [9.558, 6.273, 16.691], [5.68, 5.77, 24.408], [6.724, 4.739, 19.415], [9.234, 2.193, 20.843], [6.832, 4.018, 23.974], [2.871, 5.762, 24.362], [5.323, 1.93, 17.098], [0.113, 4.015, 22.602], [9.497, 2.267, 22.881], [10.516, 5.684, 18.468], [2.835, 0.516, 22.403], [5.36, 4.015, 22.592], [2.872, 2.258, 24.367], [1.272, 4.071, 19.648], [9.499, 5.767, 22.877], [9.522, 3.841, 18.536], [0.428, 2.264, 24.418], [4.121, 9.267, 20.757], [6.996, 9.698, 17.301], [10.528, 1.676, 16.499], [9.168, 0.417, 18.631], [2.919, 7.568, 20.306], [8.388, 8.031, 16.928], [7.069, 7.426, 15.474], [0.287, 9.674, 18.879], [5.362, 7.513, 22.583], [4.243, 5.763, 22.888], [2.838, 7.503, 22.402], [8.119, 2.271, 24.346], [8.225, 7.744, 20.199], [9.678, 7.842, 18.707], [2.765, 2.248, 17.845], [1.58, 7.512, 23.987], [1.578, 4.012, 23.994], [8.088, 4.017, 22.389], [9.233, 5.82, 20.466], [5.579, 8.962, 18.56], [8.088, 0.521, 22.389], [6.829, 0.518, 23.972], [7.128, 2.163, 19.247], [5.897, 3.751, 17.915], [8.119, 9.268, 24.339], [3.114, 4.019, 20.202], [1.406, 9.486, 17.318], [8.028, 0.64, 20.243], [2.836, 4.005, 22.41], [0.429, 9.265, 24.415], [4.245, 9.264, 22.88], [9.404, 9.53, 16.185], [1.58, 0.513, 23.99], [6.841, 9.429, 20.139], [0.116, 7.518, 22.593], [8.305, 3.883, 20.134], [5.68, 9.267, 24.401], [8.12, 5.771, 24.341], [1.171, 1.032, 19.434], [8.09, 7.515, 22.386], [7.122, 7.45, 18.545], [4.269, 7.466, 18.881], [5.358, 0.517, 22.586], [2.935, 0.403, 20.244], [0.805, 2.636, 18.094], [3.798, 1.127, 11.407], [6.919, 4.964, 14.886], [1.97, 1.353, 13.687], [4.058, 4.445, 18.514], [3.855, 2.194, 20.712], [4.832, 7.405, 14.157], [0.924, 1.225, 11.747], [1.239, 5.411, 12.826], [5.312, 5.124, 16.429], [1.064, 10.28, 15.26], [3.347, 0.637, 15.873], [8.921, 5.41, 13.982], [5.118, 3.33, 10.919], [9.38, 1.939, 12.315], [7.433, 3.508, 16.522], [4.105, 0.081, 18.484], [0.439, 5.275, 14.935], [1.138, 4.541, 17.068], [8.002, 1.329, 14.502], [1.928, 6.702, 15.491], [3.429, 6.301, 17.076], [4.333, 0.797, 13.706], [8.48, 6.194, 11.677], [8.06, 1.142, 16.648]]}, "run_times": ["melt and quench of 2 cells with the learned potential PET-MAD, 64 runs (168 atoms): 2,776 to 5,001 s each on 4 vCPUs (AMD EPYC, Intel Xeon).", "r²SCAN relaxation, 127 runs (168 atoms): 162 to 802 s each on 16 vCPUs (AMD EPYC, Intel Xeon).", "HSE06 single point, 4 runs (168 atoms): 509 to 933 s each on 16 vCPUs (AMD EPYC, Intel Xeon)."]}